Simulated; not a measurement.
{"formula": "Sc2ZnSe", "space_group": "Cmcm", "property": "relaxed structure and formation energy", "method": {"name": "r²SCAN", "program": "dft", "known_error": "On compounds other than oxides and halides in our tests, it missed measured formation enthalpies by 0.06 eV per atom and volumes by 1.6% on average. Its competing phases and elements may have used any of our builds. Put on one zero, their energies agreed within 0.13 meV per atom in nine of ten, but about one magnetic run in fifty ended in another state."}, "notes": ["A learned potential took the relaxation's first steps, and DFT finished it. No distortion of lower symmetry was looked for, except any that an order of spins or orbitals brings, so the crystal may be unstable against one.", "The hull is built from a list of measured and predicted phases of these elements, in the same method. Most of those were relaxed by a learned potential and then loosely by DFT, which in a few left the potential's cell as it was.", "In our tests the cohesive energies of 22 transition metals missed by 0.4 eV per atom on average, and a compound carries its elements' errors in proportion.", "The states at the Fermi level are averaged over about 0.1 eV.", "A label such as Sc1 counts that element's sites, in the structure's order.", "The formation energy is relative to hcp Sc (ferromagnetic in r²SCAN, unlike the real metal; the moments lower that metal by about 40 meV per Sc atom), hcp Zn and trigonal Se.", "Our list of phases has no other structure of this formula, so none was compared."], "values": {"formation_energy_eV_per_atom": -1.103, "energy_above_hull_meV_per_atom": 18, "cohesive_energy_eV_per_atom": 4.12, "band_gap_eV": 0.0, "states_at_fermi_level_per_eV_per_atom": 0.64, "unenhanced_sommerfeld_coefficient_mJ_per_K2_per_mol_of_atoms": 1.51, "density_g_per_cm3": 4.9, "volume_Å3_per_atom": 19.85, "magnetic_order": "none", "dimensions_of_bonding": 3, "is_polar": false, "nearest_neighbours_Å": {"Zn–Zn": 2.6, "Sc–Se": 2.67}, "neighbours": {"Sc1": "1 Se at 2.67 Å, 6 Zn (4 at 2.79 and 2 at 2.97 Å) and 6 Sc (2 at 3.47 and 4 at 3.59 Å)", "Sc2": "5 Se (4 at 2.76 and 1 at 2.77 Å), 1 Zn at 2.90 Å and 4 Sc at 3.59 Å", "Zn": "2 Zn at 2.60 Å and 7 Sc (4 at 2.79, 1 at 2.90 and 2 at 2.97 Å)", "Se": "6 Sc (1 at 2.67, 4 at 2.76 and 1 at 2.77 Å) [SeSc₆ octahedron, angles 83 to 97°]"}, "lowest_mixture_of_other_formulas": [{"formula": "ScSe", "space_group": "P6_3/mmc", "share_of_atoms": 0.5, "formation_energy_eV_per_atom": -1.836, "structure_is_by_analogy": true}, {"formula": "ScZn", "space_group": "Pm-3m", "share_of_atoms": 0.5, "formation_energy_eV_per_atom": -0.407, "structure_is_from": "the Materials Project"}], "energy_above_that_mixture_meV_per_atom": 18}, "structure": {"cell": {"a": 3.811, "b": 21.263, "c": 3.92}, "sites": [["Sc", "4c", 0, 0.0673, 0.25], ["Sc", "4c", 0, 0.3233, 0.25], ["Zn", "4c", 0, 0.4599, 0.25], ["Se", "4c", 0, 0.1929, 0.25]], "relaxed_in": "r²SCAN", "before_relaxation": {"source": "a calculated one from the Alexandria database", "space_group": "Cmcm", "cell": {"a": 3.784, "b": 21.355, "c": 3.979}, "sites": [["Sc", "4c", 0, 0.068, 0.25], ["Sc", "4c", 0, 0.3225, 0.25], ["Zn", "4c", 0, 0.4596, 0.25], ["Se", "4c", 0, 0.1932, 0.25]]}}, "notes_on_the_results": {"notes": ["Through its 1 Se, Sc1 shares corners with 5 Sc (Sc–Se–Sc 83 to 180°). Through its 5 Se, Sc2 shares edges with 8 Sc, and corners with 9 Sc (Sc–Se–Sc 83 to 180°). That count leaves out Zn.", "The ScSe in the mixture lies 33 meV per atom below a measured form, which is in space group Fm-3m (COD 1537916).", "No lower state came from starting with parallel or opposed spins. The first, coarse run had moments, which died in the relaxation."]}, "run_times": {"relaxation_and_ground_state": ["The learned potential PET-MAD, first guess at the structure, which DFT may not use (8 atoms): 11 s on 4 vCPUs (Intel Xeon).", "r²SCAN single point, 10 runs (8 atoms): from 9 s (200 k-points, light settings) to 31 s (243 k-points, spin-polarised, light settings) on 4 vCPUs (AMD EPYC), summing to 3.0 min.", "r²SCAN single point, 4 runs (16 atoms, spin-polarised, light settings): from 10 s (100 k-points) to 44 s (120 k-points) on 16 vCPUs, summing to 1.7 min.", "r²SCAN relaxation, 2 runs (8 atoms, 240 k-points, spin-polarised, 5 steps): 19 to 25 s each on 16 vCPUs (AMD EPYC).", "r²SCAN single point with band energies (8 atoms, 280 k-points, bands at 270 k-points): 11 s on 16 vCPUs (AMD EPYC).", "Together these used 55 vCPU-minutes."]}}